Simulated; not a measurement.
{"subject": "Segregation of Cl in place of Si to the coincidence interface of B20 CoSi(001) with bcc Ta(110)", "series": ["Guests in place of Si at the coincidence interface of B20 CoSi(001) with bcc Ta(110), in which the guest changes", "Cl in place of Si at the interfaces of CoSi (B20), in which the other material or the faces that meet changes"], "method": "Plane-wave PAW r²SCAN, at a cutoff of 510 eV, with no spin–orbit coupling, zero-point energy or entropy. The periodic cell has 204 sites and one guest for every 1.15 nm² of the interface, 8.8 Å from its images. Its size is fixed, and its second interface, whose atoms are held, is 13.6 Å away across the CoSi. The learned potential PET-MAD proposed forms at the interface from 77 starts. r²SCAN relaxed 7 of those forms, mostly the likeliest to be lowest. The perfect crystal, in a cell of 128 sites, was searched likewise. Throughout, the perfect crystal included, the guest replaces one Si atom. It may prefer another sort of site, which isn't compared here. A guest beside a vacancy wasn't tried, and a large one may lie lower there. Nor was it tried on the sites of the Ta or inside that, where it may lie lower. Relaxations ran to 0.015 eV/Å, looser than the program's default, on 3 k-points with a Gaussian smearing of 0.25 eV. Each energy is a single point on 22 k-points, at a smearing of 0.15 eV, with a search for lower electronic states, extrapolated to no smearing. In those the program solves a few k-points and interpolates to the rest, which isn't its default, and the search's trials take a coarser mesh. The other cells' meshes are about as dense. The other methods are such single points on r²SCAN's lowest structures, scaled to their own volume of CoSi: PBEsol (390 eV, lengths × 1.0007) and RPBE (390 eV, lengths × 1.0174). Neighbours are an element's atoms up to 1.25 times as far as its nearest. A segregation energy is a form's energy less that of the guest's lowest form in the perfect crystal, so a negative one means that the interface binds it. Whether the guest would dissolve or precipitate isn't tested.", "known_errors": "In our tests on 6 cases at interfaces, twice the area moved the lowest segregation energy by 0.04 eV on average (8% of the mean size, and at most 0.11 eV), and the change in the work of separation by 0.07 eV on average (8% of the mean size, and at most 0.18 eV). Harder searches on other potentials found a form over 0.05 eV lower, in the bulk or at the interface, in none of 20 random cases, and on the faces in 4 of 20. None of those tests had a compound wire or SiO2. ", "lab_check": "Too few measurements could be compared to pass or fail our segregation energies at interfaces. Against the only one, a loosely measured enthalpy at Al's interface with Al₂O₃, r²SCAN bound the guest too weakly, by 57% of the measured size.", "clean_interface": {"method": "r²SCAN", "surface_cells_of_wire_and_partner": [6, 15], "angle_between_their_shortest_lattice_vectors_deg": 1.0, "wire_strain_percent": 0, "partner_principal_strains_percent": [2.7, -3.2], "wire_thickness_A": 13.6, "partner_thickness_A": 9.3, "wire_atoms_in_a_full_layer": 24, "wire_atoms_added_at_the_interface": 0, "wires_outer_layers": [{"atoms": 24, "spacing_from_the_partners_first_layer_A": 2.4}], "pairs_across_the_interface": {"Co-Ta": {"shortest_A": 2.35, "within_3.55_A": {"pairs_per_nm2": 30.4, "mean_A": 2.98}}, "Si-Ta": {"shortest_A": 2.47, "within_3.37_A": {"pairs_per_nm2": 27.8, "mean_A": 2.87}}}, "work_of_separation_J_m2": 3.81, "work_of_parting_one_layer_within_the_wire_J_m2": 3.12, "doubts": ["Some of these results are doubtful; see the notes after them."], "found_by": "learned potentials' searches over translations and the number of the wire's formula units, with the lowest forms relaxed in r²SCAN. The orientation and termination were chosen, and the interface was kept sharp.", "notes_on_the_results": {"doubts": ["It has an electronic state 0.09 eV a cell below the one in which it was relaxed."]}}, "doubts": ["Some of these results are doubtful; see the notes after them."], "in_the_perfect_crystal": [{"form": "in place of Si", "r²SCAN": {"site_without_the_guest": {"neighbours": "7 Co at a mean 2.35 Å and 6 Si at a mean 2.71 Å", "Voronoi_volume_A3": 10.6}, "guest_to_neighbours_A": {"Co": [2.16, 2.16, 2.16, 2.56, 2.56, 2.56, 2.68], "Si": [2.73, 2.73, 2.73, 2.9, 2.9, 2.9]}, "guest_Voronoi_volume_A3": 11.2, "largest_move_of_the_host_A": 0.11, "guest_Bader_charge_e": -0.56}}], "at_the_interface": [{"form": "in place of Si, 0.5 Å from the plane (the roomiest site)", "such_places_per_nm2": 0.87, "r²SCAN": {"site_without_the_guest": {"neighbours": "5 Co at a mean 2.39 Å, 5 Si at a mean 2.91 Å and 4 Ta at a mean 3.08 Å", "Voronoi_volume_A3": 13.0}, "guest_off_that_site_A": 0.77, "guest_to_neighbours_A": {"Co": [2.27, 2.47, 2.73], "Ta": [2.41, 2.45, 2.69, 2.97], "Si": [2.92, 2.93, 3.37, 3.55]}, "guest_Voronoi_volume_A3": 14.4, "largest_move_of_the_host_A": 0.26, "guest_Bader_charge_e": -0.78, "segregation_energy_eV": -2.69}}, {"form": "in place of Si, 0.5 Å from the plane", "such_places_per_nm2": 0.87, "r²SCAN": {"site_without_the_guest": {"neighbours": "5 Co at a mean 2.40 Å, 4 Si at a mean 2.82 Å and 3 Ta at a mean 2.89 Å", "Voronoi_volume_A3": 12.8}, "guest_off_that_site_A": 0.83, "guest_to_neighbours_A": {"Co": [2.18, 2.47, 2.65], "Ta": [2.37, 2.48, 2.67], "Si": [2.72, 3.01, 3.38]}, "guest_Voronoi_volume_A3": 14.2, "largest_move_of_the_host_A": 0.23, "guest_Bader_charge_e": -0.79, "segregation_energy_eV": -2.48}}, {"form": "in place of Si, 0.7 Å from the plane", "such_places_per_nm2": 0.87, "r²SCAN": {"site_without_the_guest": {"neighbours": "6 Co at a mean 2.40 Å, 5 Si at a mean 2.76 Å and 3 Ta at a mean 3.13 Å", "Voronoi_volume_A3": 12.3}, "guest_off_that_site_A": 1.0, "guest_to_neighbours_A": {"Co": [2.14, 2.48], "Ta": [2.44, 2.54, 2.55], "Si": [2.65, 2.96, 3.29]}, "guest_Voronoi_volume_A3": 13.9, "largest_move_of_the_host_A": 0.24, "guest_Bader_charge_e": -0.79, "segregation_energy_eV": -2.38}}, {"form": "in place of Si, 0.3 Å from the plane", "such_places_per_nm2": 0.87, "r²SCAN": {"site_without_the_guest": {"neighbours": "5 Co at a mean 2.34 Å, 3 Ta at a mean 2.73 Å and 3 Si at a mean 2.73 Å", "Voronoi_volume_A3": 11.9}, "guest_off_that_site_A": 0.91, "guest_to_neighbours_A": {"Co": [2.1, 2.11], "Ta": [2.33, 2.41, 2.58, 2.84]}, "guest_Voronoi_volume_A3": 13.0, "largest_move_of_the_host_A": 0.31, "guest_Bader_charge_e": -0.88, "segregation_energy_eV": -2.27}}, {"form": "in place of Si, 0.5 Å from the plane", "such_places_per_nm2": 0.87, "r²SCAN": {"site_without_the_guest": {"neighbours": "5 Co at a mean 2.25 Å, 2 Ta at a mean 2.74 Å and 3 Si at a mean 2.55 Å", "Voronoi_volume_A3": 10.9}, "guest_off_that_site_A": 1.22, "guest_to_neighbours_A": {"Co": [2.02, 2.1], "Ta": [2.31, 2.36, 2.72]}, "guest_Voronoi_volume_A3": 13.0, "largest_move_of_the_host_A": 0.43, "guest_Bader_charge_e": -0.85, "segregation_energy_eV": -2.22}}, {"form": "in place of Si, 0.5 Å from the plane", "such_places_per_nm2": 0.87, "r²SCAN": {"site_without_the_guest": {"neighbours": "5 Co at a mean 2.33 Å, 3 Ta at a mean 2.71 Å and 3 Si at a mean 2.67 Å", "Voronoi_volume_A3": 11.7}, "guest_off_that_site_A": 0.73, "guest_to_neighbours_A": {"Co": [2.12, 2.25, 2.34], "Ta": [2.4, 2.43, 2.5]}, "guest_Voronoi_volume_A3": 12.7, "largest_move_of_the_host_A": 0.19, "guest_Bader_charge_e": -0.88, "segregation_energy_eV": -1.99}}, {"form": "in place of Si, 3.3 Å from the plane (the tightest site)", "such_places_per_nm2": 0.87, "r²SCAN": {"site_without_the_guest": {"neighbours": "7 Co at a mean 2.33 Å and 6 Si at a mean 2.75 Å", "Voronoi_volume_A3": 10.4}, "guest_off_that_site_A": 0.45, "guest_to_neighbours_A": {"Co": [2.08, 2.1, 2.26, 2.35], "Si": [2.63, 2.78, 2.89, 2.99, 3.05, 3.15]}, "guest_Voronoi_volume_A3": 11.6, "largest_move_of_the_host_A": 0.39, "guest_Bader_charge_e": -0.58, "segregation_energy_eV": -0.55}}], "lowest_form": {"segregation_energy_eV": {"r²SCAN": -2.69, "PBEsol": -2.24, "RPBE": -2.28}, "agreement": "The methods agree on the sign. In r²SCAN, PBEsol and RPBE the interface binds the guest. They span 0.45 eV, or 17% of the largest."}, "cohesion": {"method": "The cell is parted between its two materials by 13 Å of vacuum, with a dipole correction, and relaxed. The change in the work of separation is the guest's energy on the faces less that in its lowest form at the interface (Rice and Wang's measure), so a positive one strengthens it and a negative one embrittles it. This is ideal brittle parting, with no plasticity, and it matters only as far as the guest gathers there. r²SCAN relaxed 3 forms on the faces, all but one from the potential. The two materials stay joined at the cell's second interface.", "lab_check": "This sort missed its lab check, of the sign of a guest's effect on adhesion. With the guest in the lowest form that counted on either face, r²SCAN (in some cases r²SCAN+rVV10) had the right sign in 12 of 13 cases where it lowers a measured adhesion, and in 6 of 11 where it raises one (3 of 11 before we found values on oxides' faces unsound, and stopped counting them). With the guest kept on the wire's face those were 9 of 13 and 9 of 11. Most of the measurements are loose, and a bare face can be far more reactive than a real one.", "doubts": ["Some of these results are doubtful; see the notes after them."], "with_the_guest_on_the_face_of_the_wire": {"form": "in place of Si, 1.1 Å beyond the outermost plane of the face of CoSi", "r²SCAN": {"site_without_the_guest": {"neighbours": "5 Co at a mean 2.35 Å and 3 Si at a mean 2.66 Å"}, "guest_off_that_site_A": 1.48, "guest_to_neighbours_A": {"Co": [2.28, 2.38, 2.52]}, "largest_move_of_the_host_A": 0.09, "guest_Bader_charge_e": -0.57, "change_in_work_function_eV": 0.07, "segregation_energy_eV": -5.32}, "change_in_work_of_separation_eV_per_guest": {"r²SCAN": -2.64, "PBEsol": -2.21, "RPBE": -2.46}, "at_this_coverage": {"r²SCAN": {"J_m2": -0.37, "percent_of_the_clean_work": -9.6}}, "agreement": "The methods agree on the sign. In r²SCAN, PBEsol and RPBE it lowers the work of this parting, which isn't the easiest. They span 0.43 eV, or 16% of the largest."}, "with_the_guest_on_the_face_of_the_other_material": {"form": "1.8 Å beyond the outermost plane of the face of Ta, with one Si site left empty on the other face", "r²SCAN": {"site_without_the_guest": {"neighbours": "5 Co at a mean 2.35 Å and 3 Si at a mean 2.65 Å"}, "guest_to_neighbours_A": {"Ta": [2.54, 2.54, 2.72]}, "largest_move_of_the_host_A": 0.13, "guest_Bader_charge_e": -0.73, "change_in_work_function_eV": -0.13, "segregation_energy_eV": -6.05}, "change_in_work_of_separation_eV_per_guest": {"r²SCAN": -3.37, "PBEsol": -2.64, "RPBE": -3.07}, "at_this_coverage": {"r²SCAN": {"J_m2": -0.47, "percent_of_the_clean_work": -12.3}}, "agreement": "The methods agree on the sign. In r²SCAN, PBEsol and RPBE it lowers the work of separation of the interface. They span 0.73 eV, or 22% of the largest."}, "notes_on_the_results": {"doubts": ["In r²SCAN and RPBE, on the faces, the cell without the guest is magnetic, which may be an artefact.", "The clean CoSi parts more easily within itself, so this isn't where the joint would break, and its own atoms may also gain by staying on the other face."]}}, "structure": {"about": "The lowest form at the interface, relaxed in r²SCAN, in Å, from the guest outwards. The interface is normal to z.", "cell": [[8.764, 0.0, 0.0], [-4.382, 13.147, 0.0], [-0.828, -0.681, 22.894]], "atoms": "Cl 0.00 0.00 0.00; Co -2.22 -0.07 -0.43; Ta -0.98 -1.55 1.57; Ta 1.15 1.23 1.77; Co 2.44 0.00 -0.39; Ta -1.74 1.19 1.68; Co -0.73 2.32 -1.24; Co -0.69 -2.42 -1.41; Si 1.64 2.37 -0.47; Si 1.44 -2.49 -0.54; Ta 2.02 -1.38 1.69; Co 1.52 -1.37 -2.60; Si -1.99 0.85 -2.59; Si 2.28 0.83 -2.59; Si -2.74 -2.35 -0.52; Co 0.21 0.91 -3.55; Si -2.91 2.21 -0.48; Si -0.62 -1.30 -3.41; Ta 0.07 -0.15 3.98; Ta 0.25 3.82 1.41; Co -2.91 -1.33 -2.60; Ta -0.03 -4.11 1.32; Co 1.49 3.10 -2.66; Ta -3.90 -1.33 1.54; Si -4.28 -0.01 -1.20; Co 3.68 -2.30 -1.15; Co 3.68 2.20 -1.34; Si -0.68 3.02 -3.46; Si 0.16 4.45 -1.32; Si 0.17 -4.49 -1.41; Ta -0.76 2.53 3.95; Ta 0.96 -2.79 3.84; Ta -2.83 -0.12 3.95; Ta -2.70 3.74 1.68; Co -1.92 4.50 -0.50; Si -2.03 -3.55 -2.77; Ta 3.06 -0.09 3.95; Co -1.94 -4.57 -0.59; Co -2.93 3.15 -2.59; Ta -4.68 1.21 1.42; Co 0.23 -3.49 -3.63; Si 2.39 -3.54 -2.74; Co 2.29 4.51 -0.59; Ta 2.91 -3.96 1.51; Ta -1.97 -2.76 3.88; Co -1.98 -0.03 -4.78; Ta 2.16 2.53 3.99; Si 3.71 -1.36 -3.42; Co 2.34 -4.63 -0.67; Ta -3.02 -4.03 1.54; Co 2.40 -0.04 -4.77; Co -4.16 0.90 -3.49; Si 1.54 2.20 -4.86; Si 1.54 -2.15 -4.89; Si 0.16 0.00 -5.67; Ta -3.70 2.49 3.95; Si -2.86 2.20 -4.83; Si -2.84 -2.15 -4.88; Si -4.20 4.42 -0.72; Ta 3.91 -2.76 3.86; Co -0.72 2.15 -5.72; Co -0.71 -2.20 -5.76; Si -2.04 5.21 -2.82; Si 2.38 5.25 -2.77; Co 0.23 5.28 -3.64; Ta -0.94 -1.46 6.20; Si 4.56 -4.41 -1.15; Ta 1.12 1.20 6.25; Ta 1.28 5.12 3.83; Co 1.49 -5.69 -2.85; Ta -0.70 6.46 1.24; Ta -1.60 5.17 3.84; Ta -1.06 -5.38 3.81; Ta -1.79 1.17 6.33; Ta 1.98 -1.48 6.22; Si 1.34 6.56 -0.70; Co 4.59 -3.47 -3.59; Co -0.71 6.56 -1.60; Si -0.68 -5.74 -3.58; Co -1.98 4.33 -4.87; Si -5.03 3.06 -3.47; Ta 1.85 -5.39 3.81; Co -1.98 -4.39 -4.91; Ta -5.58 3.76 1.58; Co 2.40 4.35 -4.87; Co 2.41 -4.38 -4.92; Co 3.67 2.14 -5.71; Si -2.83 6.51 -0.84; Co 3.67 -2.21 -5.77; Si 0.15 4.40 -5.73; Si 0.16 -4.34 -5.77; Si 4.55 0.01 -5.65; Co 1.48 -1.30 -7.04; Ta 0.26 3.85 6.24; Ta -0.01 -4.06 6.15; Si -2.03 0.82 -7.04; Ta -3.58 6.34 1.53; Ta -3.84 -1.42 6.25; Si 2.36 0.82 -7.05; Co -4.17 5.30 -3.65; Co -2.90 -1.30 -7.04; Si 3.75 -5.69 -3.65; Ta -2.68 3.79 6.25; Co 1.48 3.06 -7.00; Ta -4.56 5.14 3.90; Ta 2.87 -4.10 6.16; Co 0.21 0.87 -7.90; Ta -4.68 1.23 6.31; Ta -3.01 -4.10 6.12; Si -0.66 -1.36 -7.92; Ta 4.75 -5.43 3.79; Co -2.91 3.06 -6.99; Si -2.02 -3.52 -7.14; Si 2.36 -3.52 -7.15; Co -5.09 6.49 -1.37; Si -4.24 4.40 -5.72; Si 1.53 6.60 -4.97; Si -0.66 3.04 -7.84; Si 4.55 -4.33 -5.77; Ta 0.11 -0.19 8.58; Co 5.86 -5.66 -2.77; Si -2.86 6.60 -4.99; Co 0.21 -3.48 -8.03; Co -0.71 6.57 -5.83; Si 3.74 -1.35 -7.91; Ta -0.68 2.52 8.56; Co -4.17 0.86 -7.90; Ta 3.00 -0.22 8.48; Si -2.04 5.23 -7.09; Ta -2.02 -2.82 8.37; Si 2.34 5.23 -7.10; Ta 2.14 2.48 8.53; Ta 0.87 -6.69 6.18; Ta 1.01 -2.74 8.69; Ta -6.38 6.43 1.54; Si 3.71 3.02 -7.85; Co 1.48 -5.66 -7.10; Ta -2.79 -0.16 8.77; Ta -5.58 3.83 6.26; Ta -2.09 -6.72 6.18; Co -1.99 -0.05 -9.21; Co 2.43 -0.05 -9.20; Co 0.21 5.30 -7.96; Si 1.52 2.19 -9.25; Si 1.53 -2.17 -9.34; Ta 3.96 -2.83 8.47; Si -0.66 -5.71 -7.96; Ta 3.78 -6.68 6.15; Si -2.86 2.20 -9.18; Co 4.60 -3.47 -8.01; Ta -3.73 2.55 8.84; Ta -1.06 -5.33 8.38; Ta -1.66 5.19 8.44; Si 0.17 0.04 -10.05; Si -2.84 -2.18 -9.41; Co -5.10 6.56 -5.82; Ta 1.29 5.11 8.68; Ta 1.80 -5.28 8.58; Co -0.72 2.18 -10.01; Co -1.97 4.36 -9.15; Co -4.17 5.30 -7.93; Co 2.38 4.35 -9.20; Co -1.96 -4.41 -9.28; Si 3.71 -5.71 -7.98; Co -0.73 -2.20 -10.25; Co 2.38 -4.41 -9.32; Co -0.67 0.39 10.74; Si -1.35 -1.80 10.56; Co 5.85 -5.66 -7.09; Co 3.67 2.10 -10.02; Ta -4.49 5.25 8.51; Si 0.14 4.40 -10.06; Co 3.69 -2.19 -10.19; Si 4.58 0.00 -10.10; Si 0.15 -4.34 -10.23; Si 2.82 -1.86 10.61; Si -1.68 2.43 10.81; Ta 4.76 -5.45 8.59; Co -0.57 -4.07 10.49; Si 1.57 0.25 11.21; Si 2.91 2.37 10.89; Si 1.51 6.61 -9.33; Co -0.64 4.53 10.63; Co 1.53 -1.19 -11.42; Si -2.01 0.89 -11.41; Si -4.23 4.42 -9.98; Co -4.91 0.36 10.66; Si -2.86 6.59 -9.39; Co 1.46 3.08 -11.41; Si 4.55 -4.36 -10.14; Co 3.65 -4.15 10.58; Si -2.83 -4.14 10.85; Co -3.70 -1.97 11.21; Co -2.92 3.15 -11.24; Si 1.51 -4.18 11.27; Co -0.75 6.52 -10.22; Si -2.92 4.59 10.91; Si 1.47 4.53 11.40; Si -1.64 -6.52 10.54; Co -5.18 4.44 10.67; Si 2.95 -6.42 10.58; Co 0.59 -6.37 11.24; Co -5.09 6.56 -10.17; Co 5.03 -6.32 11.42"}, "notes_on_the_results": {"doubts": ["r²SCAN gives CoSi moments here that are probably that functional's error, and which have moved its values at such interfaces by up to about 30%. So the other methods are the better guide.", "In r²SCAN, at the interface, the cell without the guest is magnetic, which may be an artefact."]}, "run_times": ["relaxations with the learned potential PET-MAD, which propose the guest's sites, 3 runs (128 to 204 atoms): 52 to 700 s each on 16 vCPUs (AMD EPYC).", "r²SCAN relaxation, 2 runs (128 atoms): 131 to 147 s each on 8 vCPUs (AMD EPYC, Intel Xeon).", "r²SCAN single point, with a search for lower electronic states, in the DFT code, 3 runs (128 to 204 atoms): 32 to 359 s each on one H200.", "r²SCAN single point, with a search for lower electronic states, in the DFT code (128 atoms): 1,159 s on 16 vCPUs (AMD EPYC).", "PBEsol stresses of the perfect crystal, for its lattice, in the DFT code (8 atoms): 11 s on 16 vCPUs (AMD EPYC).", "PBEsol single point, with a search for lower electronic states, in the DFT code, 2 runs (128 atoms): 201 to 222 s each on 16 vCPUs (AMD EPYC, Intel Xeon).", "RPBE stresses of the perfect crystal, for its lattice, in the DFT code (8 atoms): 11 s on 16 vCPUs (AMD EPYC).", "RPBE single point, with a search for lower electronic states, in the DFT code, 2 runs (128 atoms): 203 to 271 s each on 16 vCPUs (AMD EPYC).", "r²SCAN relaxation, 2 runs (204 atoms): 19 to 52 s each on one H200.", "r²SCAN relaxation, 8 runs (204 atoms): 388 to 935 s each on 16 vCPUs (AMD EPYC, Intel Xeon).", "r²SCAN single point, with a search for lower electronic states, in the DFT code, 7 runs (204 atoms): 2,962 to 6,229 s each on 32 vCPUs (AMD EPYC, Intel Xeon).", "PBEsol single point, with a search for lower electronic states, in the DFT code, 4 runs (204 atoms): 28 to 61 s each on one H100.", "PBEsol single point, with a search for lower electronic states, in the DFT code, 2 runs (204 atoms): 28 to 53 s each on one H200.", "RPBE single point, with a search for lower electronic states, in the DFT code, 4 runs (204 atoms): 40 to 67 s each on one H100.", "RPBE single point, with a search for lower electronic states, in the DFT code, 2 runs (204 atoms): 33 to 64 s each on one H200.", "r²SCAN relaxation, 4 runs (204 atoms): 51 to 71 s each on one H100.", "r²SCAN single point, with a search for lower electronic states, in the DFT code, 3 runs (204 atoms): 148 to 228 s each on one H100."]}